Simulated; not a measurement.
{"formula": "EuMnRhGe2", "space_group": "I-4m2", "property": "relaxed structure and formation energy", "method": {"name": "r²SCAN", "program": "dft", "known_error": "On magnetic metals in our tests, it missed measured formation enthalpies by 0.08 eV per atom and volumes by 2% on average. Its competing phases and elements may have used any of our builds. Put on one zero, their energies agreed within 0.13 meV per atom in nine of ten, but about one magnetic run in fifty ended in another state."}, "notes": ["A learned potential took the relaxation's first steps, and DFT finished it. No distortion of lower symmetry was looked for, except any that an order of spins or orbitals brings, so the crystal may be unstable against one.", "The hull is built from a list of measured and predicted phases of these elements, in the same method. Most of those were relaxed by a learned potential and then loosely by DFT, which in a few left the potential's cell as it was.", "In our tests the cohesive energies of 22 transition metals missed by 0.4 eV per atom on average, and a compound carries its elements' errors in proportion.", "The states at the Fermi level are averaged over about 0.1 eV.", "Our list of phases has no other structure of this formula, so none was compared.", "r²SCAN puts Eu's filled 4f levels too high, which narrows the gap of a compound of divalent Eu or closes it, and its volume can be 5% too small. It also binds trivalent Eu too weakly, by about 0.6 eV for each Eu atom beyond its usual error, in our test against measurement.", "r²SCAN can give a metal moments that are too large, or that the real one lacks, and can choose the wrong order."], "caution": "Some of these results are doubtful; see the notes after them.", "structure": {"cell": {"a": 4.11, "c": 10.921}, "sites": [["Eu", "2a", 0, 0, 0], ["Mn", "2c", 0, 0.5, 0.25], ["Rh", "2d", 0, 0.5, 0.75], ["Ge", "4e", 0, 0, 0.3802]], "relaxed_in": "r²SCAN", "before_relaxation": {"source": "a calculated one, made by putting other elements into a structure from the Materials Project or the Crystallography Open Database and relaxing it with the learned potential PET-OMat", "space_group": "I-4m2", "cell": {"a": 4.119, "c": 10.896}, "sites": [["Eu", "2a", 0, 0, 0], ["Mn", "2c", 0, 0.5, 0.25], ["Rh", "2d", 0, 0.5, 0.75], ["Ge", "4e", 0, 0, 0.3771]]}}, "values": {"formation_energy_eV_per_atom": -0.705, "energy_above_hull_meV_per_atom": 27, "cohesive_energy_eV_per_atom": 4.43, "band_gap_eV": 0.0, "states_at_fermi_level_per_eV_per_atom": 0.74, "unenhanced_sommerfeld_coefficient_mJ_per_K2_per_mol_of_atoms": 1.74, "density_g_per_cm3": 8.19, "volume_Å3_per_atom": 18.45, "magnetic_order": "antiferromagnetic", "kind_of_order_is_decided_in_this_method": true, "net_moment_μB_per_formula_unit": 0.0, "dimensions_of_bonding": 3, "is_polar": false, "nearest_neighbours_Å": {"Mn–Ge": 2.5, "Rh–Ge": 2.5, "Eu–Ge": 3.19}, "neighbours": {"Eu": "8 Ge at 3.19 Å, 4 Mn at 3.42 Å and 4 Rh at 3.42 Å", "Mn": "4 Ge at 2.50 Å, 4 Rh at 2.91 Å and 4 Eu at 3.42 Å", "Rh": "4 Ge at 2.50 Å, 4 Mn at 2.91 Å and 4 Eu at 3.42 Å", "Ge": "2 Mn at 2.50 Å, 2 Rh at 2.50 Å, 1 Ge at 2.62 Å and 4 Eu at 3.19 Å"}, "lowest_mixture_of_other_formulas": [{"formula": "EuMn2Ge2", "space_group": "I4/mmm", "share_of_atoms": 0.5, "formation_energy_eV_per_atom": -0.566, "structure_is_from": "the Materials Project"}, {"formula": "EuRh2Ge2", "space_group": "I4/mmm", "share_of_atoms": 0.5, "formation_energy_eV_per_atom": -0.897, "structure_is_from": "the Materials Project"}], "energy_above_that_mixture_meV_per_atom": 27}, "notes_on_the_results": {"notes": ["The formation energy is relative to distorted bcc Eu (antiferromagnetic in r²SCAN), antiferromagnetic δ-Mn (lower in r²SCAN than its usual form), fcc Rh and diamond Ge.", "In its magnetic order, a distortion strains the crystal by up to 0.4%, which is averaged out in the structure that is given."]}, "run_times": {"relaxation_and_ground_state": ["The learned potential PET-OMat, first guess at the structure, which DFT may not use (5 atoms): 11 s on 4 vCPUs (AMD EPYC).", "r²SCAN single point, 7 runs (spin-polarised): from 12 s (5 atoms, 128 k-points) to 53 s (5 atoms, 972 k-points) on 4 vCPUs (Intel Xeon), summing to 3.2 min.", "r²SCAN single point, 6 runs (spin-polarised): from 7 s (10 atoms, 288 k-points, light settings) to 35 s (10 atoms, 200 k-points, light settings) on 16 vCPUs, summing to 1.7 min.", "r²SCAN relaxation (5 atoms, 400 k-points, spin-polarised, 6 steps): 44 s on 4 vCPUs (Intel Xeon).", "r²SCAN relaxation (10 atoms, 240 k-points, spin-polarised, 5 steps): 29 s on 16 vCPUs (Intel Xeon).", "r²SCAN single point with band energies (10 atoms, 480 k-points, bands at 314 k-points, spin-polarised): 54 s on 16 vCPUs (Intel Xeon).", "Together these used 65 vCPU-minutes."]}}